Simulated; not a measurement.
{"formula": "WSe2", "space_group": "P6_3/mmc", "property": "the electronic and static permittivities, Born charges and optical vibrations at Γ", "method": {"name": "the dielectric response, starting from the crystal as relaxed in BLYP", "program": "our DFT code", "run_in": "BLYP", "as_run": ["Our DFT code calculated the response to a field and the vibrations at Γ by perturbation theory in BLYP, for the relaxed crystal. The k-mesh may be coarse for the vibrations. It wasn't refined further, since a small error in their forces would change the static permittivity by under 4%."], "by_quantity": ["birefringence: BLYP, of the electrons alone, at long wavelengths; in size", "refractive index: BLYP, of the electrons alone, at long wavelengths"], "in_general": "Perturbation theory gives the electronic permittivity and, except in most magnets, the Born charges. Where it can't take the ground state's functional, another stands in. Harmonic vibrations give the ions' part. Against measurements, r²SCAN's electronic permittivity was typically 5% off (HSE06's 2%), at worst 31% high or 66% low, and the top frequency 3%. Across 120 crystals, r²SCAN's static permittivity was typically 4% off below 20, and 21% above. Our DFT code gives the electrons' response and force constants. A repeat uses VASP. Our own scripts take slopes where runs give only forces or Berry phases, impose symmetry and sum rules, find the modes, and apply Gonze and Lee's formulas.", "caveats": ["In our tests r²SCAN's ε∞ was 7% above measurement in GaAs, but 29% in Cu₂O, whose band edge has d states."]}, "notes": ["Our DFT code calculated the response to a field and the vibrations at Γ by perturbation theory in BLYP, for the relaxed crystal. The k-mesh may be coarse for the vibrations. It wasn't refined further, since a small error in their forces would change the static permittivity by under 4%."], "caution": "Some of these results are doubtful; see the notes after them.", "structure": {"cell": {"a": 3.409, "c": 25.776}, "sites": [["W", "2c", "1/3", "2/3", 0.25], ["Se", "4f", "1/3", "2/3", 0.685]], "relaxed_in": "BLYP", "starting_structure": "a measured one from the Crystallography Open Database"}, "values": {"electronic_permittivity": 6.31, "static_permittivity": 6.4, "refractive_index": 2.512, "birefringence": 1.605, "lowest_optical_vibration_at_Γ_in_cm⁻¹": 0, "highest_vibration_at_Γ_without_the_longitudinal_shift_in_cm⁻¹": 281, "highest_vibration_at_Γ_with_the_longitudinal_shift_in_cm⁻¹": 281}, "notes_on_the_results": {"notes": ["Electronic permittivity ε∞, with the ions held: 8.58 in the plane of a and b and 1.76 along c, with a mean of 6.31. Well below the gap and above the vibrations, the mean gives a refractive index of 2.512, and the birefringence is 1.605, with the lower index for a field along c. In BLYP, whose gaps are usually too narrow, the least direct gap is only 1.30 eV, so the index and the figures that follow from it may be too large. In our tests r²SCAN's ε∞ was 7% above measurement in GaAs, but 29% in Cu₂O, whose band edge has d states.", "Born charges in e, as means over directions: W −0.66 (principal values −0.94, −0.94 and −0.10), Se +0.33 (principal values +0.05, +0.47 and +0.47).", "Static permittivity, with the ions free and the cell held: 8.66 in the plane of a and b and 1.76 along c, with a mean of 6.36. Of the 0.05 that the ions add to the mean, 0.05 comes from the vibration at 225 cm⁻¹ (kinetic energy 54% Se and 46% W). No mean frequency of the polar vibrations is given, since the lowest vibration came out imaginary.", "Optical vibrations at Γ, without the longitudinal shift, in cm⁻¹: 0 (×2), 0, 159 (×2), 159 (×2), 225* (×2), 225 (×2), 232, 232, 281*, 281. Those marked * are infrared-active. The lowest one's kinetic energy is 54% W and 46% Se, and the highest one's 54% Se and 46% W. With the field that a long polar wave brings, the highest frequency in any direction is 281 cm⁻¹.", "The lowest frequency is too near zero to tell whether the crystal would distort, since for such a vibration a real one under 20 cm⁻¹ can't be told from an imaginary one."], "on_the_method": {"caveats": ["In BLYP, whose gaps are usually too narrow, the least direct gap is only 1.30 eV, so the index and the figures that follow from it may be too large.", "No mean frequency of the polar vibrations is given, since the lowest vibration came out imaginary.", "The lowest frequency is too near zero to tell whether the crystal would distort, since for such a vibration a real one under 20 cm⁻¹ can't be told from an imaginary one.", "Its layers, chains or molecules are all but unbound in this functional, so its volume probably depends on where the relaxation stopped."]}}, "run_times": {"this_calculation": ["Our DFT code, BLYP DFPT Γ-point phonons, permittivity and Born charges with their ground state (6 atoms, 162 k-points, 162-point k-mesh for the density and further k-points of its own for the field's response, cell with vacuum): 47 s on 16 vCPUs (Intel Xeon)."]}}